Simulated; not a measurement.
{"formula": "VPd3", "space_group": "Pm-3m", "property": "vacancy", "of": {"defect": "V vacancy", "charge": 0}, "method": {"name": "r²SCAN supercell, relaxed in a fixed cell", "program": "dft", "known_error": "In 25 pure metals the vacancy's energy was 0.3 eV from the measured one on average and up to 1.1 eV off; no alloy or metallic compound was checked, and of magnetic compounds only two oxides, whose O vacancies were 0.3 and 0.9 eV too high."}, "notes": ["It is in an antiferromagnetic supercell of 48 atoms that repeats every 9.5 Å.", "In the compound the chemical potential of V is at most its element's, and wherever it is lower, the vacancy costs less by as much.", "The remaining notes are on the crystal's structure and ground state.", "r²SCAN can give a metal moments that are too large, or that the real one lacks, and can choose the wrong order."], "caution": "Some of these results are doubtful; see the notes after them.", "values": {"formation_energy_with_its_atom_put_in_its_element_eV": 1.56, "the_same_with_no_atom_moved_eV": 1.69, "element_as": "bcc V (space group Im-3m)", "change_of_net_moment_muB": 1.8}, "structure": {"cell": {"a": 3.877}, "sites": [["V", "1a", 0, 0, 0], ["Pd", "3c", 0, 0.5, 0.5]], "relaxed_in": "r²SCAN", "starting_structure": "a calculated one from the Materials Project"}, "ground_state": {"method": "r²SCAN", "program": "dft", "energy_above_hull_meV_per_atom": 0, "magnetic_order": "antiferromagnetic"}, "notes_on_the_results": {"notes": ["The energy with no atom moved is rough, since it adds the gain by relaxing as found on the relaxation's coarser k-points.", "Relaxing moves the nearest atoms: 12 Pd by 0.03 Å outwards on average.", "The final run's finer k-points lowered the vacancy's energy by 0.10 eV, which is included. The vacancy is set against the supercell relaxed without it, which lies 0.03 eV under the undistorted crystal. A learned potential (PET-OMat) gave DFT its first guess, and found no other low minimum by pushing the atoms around this vacancy."]}, "run_times": {"this_property": ["The learned potential PET-OMat, relaxations of a supercell with a vacancy (47 atoms, 1 defect position): 21 s on 16 vCPUs (AMD EPYC).", "r²SCAN relaxation in a fixed cell, 2 runs (3×3×3 k-mesh, spin-polarised): 87 s (47 atoms, 5 steps) and 99 s (48 atoms, 4 steps) on 16 vCPUs (AMD EPYC).", "r²SCAN single point, 3 runs (spin-polarised): from 12 s (8 atoms, 162 k-points) to 11 min (47 atoms, 3×3×3 k-mesh) on 4 vCPUs (Intel Xeon), summing to 15 min.", "r²SCAN single point, 2 runs (6×6×6 k-mesh, spin-polarised): 5.7 min (48 atoms) and 7.2 min (47 atoms) on 16 vCPUs.", "Together these used 5.3 vCPU-hours.", "Its runs, timed or not, include those on the perfect crystal, but not any shared ones behind its element's energy."]}}